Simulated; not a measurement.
{"formula": "MgCrV(PO4)2F2", "space_group": "P-1", "property": "core-level shift in X-ray photoemission", "of": {"line": "V 2p", "reference": "vanadium, in space group 229"}, "method": {"name": "r²SCAN without a U or spin–orbit coupling, with a core electron taken out of one atom in a supercell of 120 atoms, and the valence electrons relaxed (ΔSCF). Our own script subtracts the reference crystal's result", "program": "VASP 6.6.1, with our DFT code and pydefect 0.10.1 for a charged supercell's images", "known_error": "Our only tests on magnets were ten lines of Fe, Co, Ni, NiO, Co₃Sn₂S₂, CuBi₂O₄ and VN (to which r²SCAN gives moments), of which divalent Cu's lay 1.5 eV below the measured one, and the others from 0.7 below to 0.4 above, while in ionic oxides without moments most lines were about 1 eV too high."}, "notes": ["The hole leaves the supercell charged. The screening part includes a correction of +0.52 eV for its periodic images, with the electrons' permittivity of 3.2 to 3.8 that our DFT code gives in PBEsol+U.", "Counted from the valence band's top, as the known error's measurements of such crystals are too, a shift tells as much of that top as of the atom's charge. Counted from the Fermi level, as most spectra are, the line would lie higher by up to that top's real distance from the conduction band. The top is r²SCAN's, whose error differs between kinds of state, so a small shift between two crystals with unlike tops may be the functional's.", "A positive shift is a higher binding energy than the reference's. The initial-state part is from the level's depth in the ground state, and the screening part is positive where the hole is screened less well than in the reference. Satellites, vibrations and surfaces are left out.", "The level's depth is from the crystal's own cell, and the screening part from two runs of the supercell with the same settings, with the hole and without. There the hole's atom is a species of its own, and the others may have softer PAW files.", "The reference was calculated at its measured structure.", "The remaining notes are on the crystal's structure and ground state.", "In our tests on oxides, the gap in r²SCAN with a U missed measured ones by 0.5 eV on average, and was about as often too wide as too narrow.", "r²SCAN+U can choose the wrong magnetic order, or give one to a crystal that really has none."], "caution": "Some of these results are doubtful; see the notes after them.", "structure": {"cell": {"a": 5.087, "b": 5.384, "c": 7.277, "alpha": 110.87, "beta": 108.65, "gamma": 91.8}, "sites": [["Mg", "1a", 0, 0, 0], ["Cr", "1c", 0, 0.5, 0], ["V", "1f", 0.5, 0, 0.5], ["P", "2i", 0.3834, 0.6038, 0.7453], ["O", "2i", 0.1791, 0.6812, 0.8688], ["O", "2i", 0.3095, 0.3103, 0.0897], ["O", "2i", 0.3231, 0.3014, 0.6261], ["O", "2i", 0.3466, 0.769, 0.6112], ["F", "2i", 0.1443, 0.8538, 0.2311]], "relaxed_in": "r²SCAN+U (U = 1 eV on Cr and 1 eV on V)", "starting_structure": "a calculated one from the Materials Project"}, "values": {"binding_energy_shift_eV": null, "counted_from": "the valence band's top", "reference_counted_from": "the Fermi level"}, "ground_state": {"method": "r²SCAN+U", "program": "our DFT code", "energy_above_hull_meV_per_atom": 39, "magnetic_order": "antiferromagnetic"}, "notes_on_the_results": {"notes": ["Without any hole, VASP's electrons ended with other moments or a much narrower gap, and so not in the crystal's own state. These numbers are that other state's, and aren't counted as this crystal's values.", "These are the figures that aren't counted. V: 513.29 eV, which is 1.19 higher than in vanadium: +0.43 from the level's depth in the ground state, and +0.75 from the screening of the hole.", "The spins were started in the crystal's antiferromagnetic order, but without its U. The reference, vanadium, is calculated with no moments allowed, so any shift includes what the moments themselves do. The calculated moment on V, if it is real, would split the line into a multiplet. That is left out, since the level is averaged over both spins, so a spectrum's tallest peak may lie elsewhere. The hole changes its atom's valence moment from 1.5 to 2.5 μB. A real line then has satellites, and this is the energy of its best screened part. With the hole, the moments of other atoms changed markedly, which they may have no time to do in photoemission, so the energy may be too low.", "In r²SCAN, whose gaps are usually too narrow, the hole pulls an empty level down to the valence band, and 0.5 electrons fall into it. That makes the energy less sure than usual. If a real hole does so too, its line has satellites, and this is the energy of its best screened part."]}, "run_times": {"this_property": ["Our DFT code, PBEsol+U DFPT permittivity and Born charges with their ground state (30 atoms, 105 k-points, further k-points of its own for the field's response, spin-polarised): 2.9 min on 16 vCPUs (AMD EPYC).", "pydefect, image-charge correction: 2 s on 4 vCPUs (AMD EPYC).", "Its runs, timed or not, include those on its reference."]}}